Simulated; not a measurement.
{"formula": "Ga3AlP4", "space_group": "P-43m", "property": "a dopant's or impurity's charge states, levels and formation energy", "of": {"defect": "interstitial Ar"}, "series": ["Guests between the atoms in Ga3AlP4 (P-43m)", "Ar between the atoms in different crystals"], "results": {"r²SCAN": {"method": {"name": "r²SCAN supercell at one k-point, searched from several starting structures in PBEsol, corrected for its size, and set against HSE06's band edges, with the energies of the states that are stable or nearly so from a larger supercell of 96 atoms", "program": "VASP 6.6.1 for the supercells and the alignment of the band edges, and our DFT code for the host's permittivities, gap in HSE06 and competing phases, with our own scripts for the search, the relaxations and the size correction", "known_error": "As it's run here, against 10 measured levels of interstitials (all in Si or Ge), this method was 0.08 eV off on average, or 7% of the gap (18% at worst), where guessing mid-gap is 27% off. Any that it didn't find in the gap (2) count as at its edge. That passed our mark. The tests of the method as it's run here weren't blind: the calculation, and our rules for which values count, were refined after results on those cases had been seen, though nothing was fitted to them. Formation energies were checked only for 8 interstitial 3d metals in Si, and were 0.43 eV (16%) from measured ones on average, and mostly too low.", "formation_energies": "They are VASP's, all lowered by 0.03 eV, which is our DFT code's difference from it on single points at a charge of 0, each with its own elements. That is because VASP's PAW files here are lighter."}, "values": {"host_band_gap_in_HSE06_eV": 2.29, "stable_charges": [2, 0], "transition_levels": [{"charges": "+2/0", "above_valence_band_eV": 0.62, "below_conduction_band_eV": 1.67}], "formation_energy_with_fermi_level_at_valence_band_top_eV": {"+2": 4.53, "+1": 5.43, "0": 5.78}, "formation_energy_with_fermi_level_in_mid_gap_eV": 5.78, "growth_for_these_energies": {"favours_the_defect": "most", "chemical_potentials_from_elements_at_0_K_eV": {"Ar": 0.0}, "in_equilibrium_with": ["elemental Ar"]}, "capture_of_a_carrier": {"charge_before": 2, "captures": "electron", "zero_phonon_line_eV": 1.39, "relaxation_energy_eV": 0.75, "mean_phonon_energy_meV": null, "huang_rhys_factor": null, "classical_barrier_to_nonradiative_capture_eV": null, "emission_peak_if_radiative_eV": 0.64, "emission_width_at_300_K_eV": null}}, "bader_charges": {"method": "Bader's partition of r²SCAN's density in our DFT code, on VASP's structures and spins, in units of e. They are usually much smaller than formal charges.", "by_the_cell's_charge": {"+2": {"guest": -0.08, "nearest_neighbours": [{"element": "Ga", "count": 1, "mean_charge": 0.94, "in_the_perfect_crystal": 0.92}, {"element": "Al", "count": 1, "mean_charge": 2.19, "in_the_perfect_crystal": 2.21}, {"element": "P", "count": 2, "mean_charge": -0.95, "in_the_perfect_crystal": -1.24}]}, "0": {"guest": -0.2, "nearest_neighbours": [{"element": "Ga", "count": 3, "mean_charge": 0.92, "in_the_perfect_crystal": 0.92}, {"element": "Al", "count": 1, "mean_charge": 2.18, "in_the_perfect_crystal": 2.21}, {"element": "P", "count": 6, "mean_charge": -1.21, "in_the_perfect_crystal": -1.24}]}}}, "second_code": {"method": "Our DFT code repeated the stable states in r²SCAN as single points on VASP's structures and spins, with its own PAW files and its own energies of the elements. It then searched each for a lower electronic state, with the spin free and the atoms held. The structures, the band edges, any change in a larger supercell and any hydrogen-like estimate are taken from the first calculation, so those aren't checked.", "levels_above_valence_band": {"(+2/0)": {"VASP_eV": 0.62, "dft_eV": 0.62, "difference_as_percent_of_the_gap": 0.0}}, "formation_energy_from_the_elements_in_mid_gap": {"VASP_eV": 5.81, "dft_eV": 5.78, "difference_as_percent": -0.5}, "search_by_charge": {"+2": "It found no state more than 0.05 eV lower.", "0": "It found no state more than 0.05 eV lower."}}}, "HSE06": {"method": {"name": "HSE06 supercell at one k-point, with the atoms relaxed from where r²SCAN left them after a search in PBEsol, and corrected for its size, with r²SCAN's changes of energy in a larger supercell of 96 atoms", "program": "Our DFT code, after the semilocal runs in VASP 6.6.1, with our own scripts for the search, the relaxations and the size correction", "known_error": "As it's run here, against 9 measured levels of interstitials (all in Si or Ge), this method was 0.13 eV off on average, or 12% of the gap (28% at worst), where guessing mid-gap is 26% off. Any that it didn't find in the gap (2) count as at its edge. That missed our pass mark, since it lacked over a fifth of the levels. It gave no value for 1 more. The tests of the method as it's run here weren't blind: the calculation, and our rules for which values count, were refined after results on those cases had been seen, though nothing was fitted to them."}, "values": {"host_band_gap_eV": 2.29, "stable_charges": [2, 0], "transition_levels": [{"charges": "+2/0", "above_valence_band_eV": 0.63, "below_conduction_band_eV": 1.65}]}}, "DD-RSH-CAM": {"method": {"name": "DD-RSH-CAM supercell at one k-point, with the atoms relaxed from where r²SCAN left them after a search in PBEsol, and corrected for its size, with r²SCAN's changes of energy in a larger supercell of 96 atoms", "program": "Our DFT code, after the semilocal runs in VASP 6.6.1, with our own scripts for the search, the relaxations and the size correction", "known_error": "As it's run here, against 9 measured levels of interstitials (all in Si or Ge), this method was 0.23 eV off on average, or 20% of the gap (54% at worst), and mostly too high, where guessing mid-gap is 26% off. Any that it didn't find in the gap (2) count as at its edge. That missed our pass mark, since it lacked over a fifth of the levels. It gave no value for 1 more. The tests of the method as it's run here weren't blind: the calculation, and our rules for which values count, were refined after results on those cases had been seen, though nothing was fitted to them."}, "values": {"host_band_gap_eV": 2.37, "stable_charges": [2, 0], "transition_levels": [{"charges": "+2/0", "above_valence_band_eV": 0.69, "below_conduction_band_eV": 1.69}]}}}, "agreement": "The functionals r²SCAN, HSE06 and DD-RSH-CAM agree that this defect can turn positive (a donor level), and that it is stable at a charge of +2 and 0. A level counts here however deep it is, and needn't dope the crystal. The one level that can be compared is (+2/0): r²SCAN, HSE06 and DD-RSH-CAM put it 27%, 28% and 29% of the way up their gaps, and differ by 2% of the gap. These results aren't independent: the hybrids start from r²SCAN's structures and spins, or from each other's, and try no other charge, and r²SCAN takes HSE06's band edges.", "formation_energy_from_the_elements_in_mid_gap": {"about": "The guest comes from its element at 0 K, and any atom that it replaces returns to its own, so no compound limits their chemical potentials. The Fermi level is in the middle of HSE06's gap, and each method has its own lowest charge there. The elements have r²SCAN's structures and magnetic orders in each method, but for weak moments and moves worth under 0.05 eV, and any change that r²SCAN found in a larger supercell is added in each. Unless it's noted otherwise, the r²SCAN and rev-vdW-DF2 values are VASP's, shifted by our DFT code's difference from it on single points in r²SCAN. The HSE06 value comes from the same code and supercells as its levels, with no dispersion forces. The rev-vdW-DF2 value comes from single points in VASP on r²SCAN's structures and spins, at each charge within 0.5 eV of the lowest in r²SCAN. HSE06's and rev-vdW-DF2's formation energies haven't been checked against measurements.", "r²SCAN": {"program": "VASP, shifted towards our DFT code", "charge": 0, "energy_eV": 5.78}, "HSE06": {"program": "our DFT code", "charge": 0, "energy_eV": 5.83, "by_charge_with_fermi_level_at_valence_band_top_eV": {"+2": 4.57, "0": 5.83}}, "rev-vdW-DF2": {"program": "VASP, shifted towards our DFT code", "charge": 0, "energy_eV": 5.33}, "agreement": {"on_the_sign": "they agree", "spread_eV": 0.5, "spread_as_percent_of_the_mean_size": 9}}, "explaining_quantities": {"about": "These are for the first supercell, and the charges that came out stable, except those whose energy is only an estimate. Each functional relaxes from the last one's structure, and stops once it's predicted to gain under 8 meV more (16 in r²SCAN, after its first step), so distances may be a few hundredths of an Å off its own minimum, or still the last one's. One k-point can split bonds that should be equal, by as much as 6% for a soft centre in a narrow gap, and so a splitting of that size doesn't show a real distortion. A guest's move off its site may be false too. Orbitals are Kohn–Sham ones at the supercell's one k-point, which misses the band edges, and count from that functional's own valence-band top with no correction for the cell's charge, so they aren't transition levels. The nearest atoms needn't all be bonded.", "host_band_edges_on_r²SCAN's_structure_with_the_mean_potentials_aligned": {"r²SCAN": {"valence_band_top_eV": 0.0, "conduction_band_bottom_eV": 1.89}, "HSE06": {"valence_band_top_eV": -0.26, "conduction_band_bottom_eV": 2.03}}, "host_static_permittivity_in_r²SCAN_principal_values": [10.9, 10.9, 10.9], "r²SCAN": {"moments_and_shares": "within VASP's atomic spheres", "by_charge": {"+2": {"nearest_atoms_Å": {"Ga": [2.51, 3.08], "P": [2.69, 2.94], "Al": [2.74]}, "largest_move_of_a_host_atom_Å": 1.52, "the_cell's_moment_μB": 0, "highest_filled_orbital": {"eV": -0.6, "percent_on_the_guest": 1}, "lowest_empty_orbital": {"eV": 1.58, "percent_on_the_guest": 3}}, "0": {"nearest_atoms_Å": {"Al": [2.44], "Ga": [2.57, 2.57, 2.58], "P": [2.83, 2.83, 2.83, 2.86, 2.86, 2.87]}, "largest_move_of_a_host_atom_Å": 0.19, "the_cell's_moment_μB": 0, "highest_filled_orbital": {"eV": -0.58, "percent_on_the_guest": 6}, "lowest_empty_orbital": {"eV": 2.02, "percent_on_the_guest": 0}}}}, "HSE06": {"moments_and_shares": "Hirshfeld's and Voronoi's, in our DFT code", "by_charge": {"+2": {"nearest_atoms_Å": {"Ga": [2.5, 3.08], "P": [2.69, 2.92], "Al": [2.75]}, "largest_move_of_a_host_atom_Å": 1.5, "the_cell's_moment_μB": 0, "highest_filled_orbital": {"eV": -0.64, "percent_on_the_guest": 1}, "lowest_empty_orbital": {"eV": 2.05, "percent_on_the_guest": 3}}, "0": {"nearest_atoms_Å": {"Al": [2.45], "Ga": [2.59, 2.59, 2.59], "P": [2.8, 2.8, 2.81, 2.84, 2.84, 2.84]}, "largest_move_of_a_host_atom_Å": 0.21, "the_cell's_moment_μB": 0, "highest_filled_orbital": {"eV": -0.61, "percent_on_the_guest": 3}, "lowest_empty_orbital": {"eV": 2.45, "percent_on_the_guest": 2}}}}, "DD-RSH-CAM": {"moments_and_shares": "Hirshfeld's and Voronoi's, in our DFT code", "by_charge": {"+2": {"nearest_atoms_Å": {"Ga": [2.5, 3.08], "P": [2.68, 2.92], "Al": [2.75]}, "largest_move_of_a_host_atom_Å": 1.5, "the_cell's_moment_μB": 0, "highest_filled_orbital": {"eV": -0.62, "percent_on_the_guest": 1}, "lowest_empty_orbital": {"eV": 2.19, "percent_on_the_guest": 3}}, "0": {"nearest_atoms_Å": {"Al": [2.45], "Ga": [2.58, 2.58, 2.59], "P": [2.8, 2.8, 2.81, 2.83, 2.83, 2.84]}, "largest_move_of_a_host_atom_Å": 0.21, "the_cell's_moment_μB": 0, "highest_filled_orbital": {"eV": -0.6, "percent_on_the_guest": 3}, "lowest_empty_orbital": {"eV": 2.57, "percent_on_the_guest": 1}}}}}, "structure": {"host": {"relaxed_in": "r²SCAN", "relaxed_by": "our DFT code", "cell": {"a": 5.459}, "sites": [["Ga", "3c", 0, 0.5, 0.5], ["Al", "1a", 0, 0, 0], ["P", "4e", 0.25, 0.25, 0.25]], "starting_structure": "an ordered model of a disordered alloy, made by putting other elements into a structure from the Materials Project or the Crystallography Open Database and relaxing it with the learned potential PET-OMat"}, "defect_in_r²SCAN": {"supercell_vectors_Å": [[-5.459, -5.459, 5.459], [-5.459, 5.459, 5.459], [-5.459, 0.0, -10.919]], "the_16_nearest_atoms_from_the_guest_by_charge_Å": {"+2": [["Ga", 0.88, -1.96, 1.29], ["P", -2.07, 0.34, -1.69], ["Al", 0.19, 1.49, -2.29], ["P", 1.86, -0.08, 2.28], ["Ga", -2.68, 1.42, 0.56], ["P", 1.63, 2.66, -0.71], ["Ga", 3.05, 1.3, 0.69], ["P", -1.09, 2.59, 1.98], ["P", 1.78, -2.89, -0.64], ["Ga", -2.33, -1.88, -1.93], ["Al", 0.29, 1.29, 3.42], ["P", 1.68, -0.04, -3.27], ["P", -1.04, -2.85, 2.17], ["Ga", 3.08, -1.46, -2.01], ["Ga", 0.32, 4.02, 0.72], ["P", -3.7, -0.06, 2.06]], "0": [["Al", 1.41, -1.42, -1.41], ["Ga", -1.51, 1.49, -1.45], ["Ga", 1.45, 1.5, 1.51], ["Ga", -1.5, -1.46, 1.5], ["P", -0.05, 0.01, -2.83], ["P", 2.83, 0.02, 0.05], ["P", -0.03, -2.83, 0.03], ["P", -0.04, 2.86, 0.04], ["P", -0.02, 0.02, 2.86], ["P", -2.87, 0.02, 0.02], ["Ga", 1.32, 1.38, -4.11], ["Ga", 4.12, 1.38, -1.31], ["Ga", -1.41, -4.11, -1.35], ["Ga", 1.35, -4.11, 1.4], ["Ga", 4.11, -1.35, 1.43], ["Ga", -1.42, -1.35, -4.12]]}}}, "notes": {"on all the methods": ["Where this defect is positive, the Ar atom itself probably stays neutral, and the carriers lie mostly on the host's atoms, so those levels aren't Ar's own. It wasn't tested whether the same distortion would hold them without the Ar, and no barrier to it was calculated.", "Charges from +2 to −2 were calculated, in a supercell of 48 atoms whose images lie 9.5 Å apart. There, at one mean-value k-point, away from Γ, VASP relaxed 101 defect structures with PBEsol, and then, with r²SCAN, the best at each charge that the defect held. A relaxation stops, often at its first step in the second functional, once it is predicted to gain under 4 meV more in the first or 8 meV in the second (16 after its first step), and that gain is counted. One that runs out of steps may have up to 50 meV left. The size correction (after Kumagai and Oba) uses a static permittivity of 10.9. Of the structures in PBEsol, 72 began from random places, at charges of +2, +1 and 0, and four of these came to no usable end. An earlier best structure at each such charge was also relaxed further in PBEsol, towards a tolerance of 0.2 meV. Where PBEsol left other forms near the best there, the lowest few were relaxed in r²SCAN too. Last, three in PBEsol began from the best structure of a nearby charge. That stage, with its finds carried to nearby charges, lowered the first supercell's own state by 0.07 eV at +2. Since the first supercell's size can decide between close structures, one more of them, at a charge of +2, was relaxed in r²SCAN in a larger one too. No clearly lower state came of that.", "Only its likeliest places and some random ones were calculated, so a lower one may have been missed.", "A guest that takes a host atom's site, and leaves that atom between the others, can count as this defect too, but the search often misses such forms. The values aren't compared with those of the two as separate defects, which may cost less.", "Only the nearest neighbours are listed, so longer bonds may be left out.", "Every value leaves out spin–orbit coupling, which in r²SCAN narrows the host's gap by 0.02 eV (1%).", "The host was relaxed with its symmetry kept. On a coarser k-mesh that both codes took, VASP's gap with the supercell's PAW files differs from our DFT code's in HSE06 by +0.000 eV (+0.0%), and in DD-RSH-CAM by +0.007 eV (+0.3%).", "DD-RSH-CAM's share of exact exchange comes from the electronic permittivity in r²SCAN, and wasn't made self-consistent. Fitted to the screening in the random-phase approximation on r²SCAN's bands, its inverse range is 1.25 Å⁻¹.", "The search can still miss a lower structure. In 91 settled defects of a random sample, twelve further random starting structures at each charge that they held lowered the least energy at some Fermi level by over 0.1 eV in 11, in r²SCAN's first supercell. The median of those falls was 0.4 eV (17% of the gap), and the largest 1.9 eV. Counting unstable charges too, 27 of 424 states fell by over 0.1 eV. This record's search had one more round than was tested there, and how often that still misses a structure wasn't measured.", "At a charge of +2, the search's last stage replaced its earlier state, for a gain of under 0.5 eV. That earlier state could still be the lower in a larger supercell or a hybrid.", "To scale any error here, 0.1 eV is 4.4% of this crystal's gap in HSE06. The tests and other runs of ours that the methods' notes cite mostly used earlier builds of the programs."], "on r²SCAN": ["Aligned by the mean electrostatic potential, HSE06's valence-band top lies 0.26 eV below r²SCAN's, and its conduction-band bottom 0.14 eV above r²SCAN's, whose gap is 1.89 eV with the supercell's settings. Unless it is said below, a deep level stays put while those edges move, so its depth changes by that edge's shift.", "With r²SCAN, VASP also relaxed the states that are stable or nearly so in a larger supercell, of 96 atoms whose images lie 13.4 Å apart, and corrected them likewise. That changed their energies by −0.12 eV at +2, +0.03 eV at +1 and +0.05 eV at 0. The results include those changes, while the structures and the relaxation that follows a capture are the first cell's. Any other charge takes the change of the nearest one that was repeated. Counting from the valence-band top, the first cell alone gave (+2/0) at 0.54 eV.", "The level (+2/0) takes more than one electron at once (negative U), and there the charge +1 lies 0.28 eV higher.", "At a charge of 0, it has 1 Al at 2.44 Å, 3 Ga at 2.57 Å and 6 P at 2.83 to 2.87 Å. At a charge of +2, it has 1 Ga at 2.51 Å, 2 P at 2.69 to 2.94 Å and 1 Al at 2.74 Å, and one P atom has moved 1.5 Å away from it, and two P have formed a bond of 2.24 Å.", "At a charge of +2 the defect can capture an electron from the conduction-band bottom, which frees 1.39 eV. The atoms then move, by 12.1 amu^½ Å in mass-weighted distance, and give 0.75 eV to phonons, so the emission peaks at 0.64 eV. Any error in HSE06's gap passes into these energies. So this capture's relaxation may include a step from one well to another, which one pair of parabolas doesn't describe, and no phonon energy, Huang–Rhys factor, barrier or width is given. This capture is at the level (+2/+1), 0.90 eV above the valence-band top and 1.39 eV below the conduction-band bottom. That isn't among the levels above, since the state at a charge of +1 misses being stable by 0.28 eV where it comes nearest. In that state, with one unpaired electron and 59% of the atoms' spin on one P, it has 1 Ga at 2.40 Å and 2 P at 2.55 to 2.87 Å, and one P atom has moved 1.3 Å away from it. In our tests of an earlier version of this method in GaN, emission peaks were 0.15 to 0.9 eV too low, or 4 to 26% of its gap.", "The chemical potentials rest on energies at 0 K in r²SCAN, by our DFT code, of the elements, the host and any competing phases, each relaxed within its symmetry and searched for lower magnetic states in small cells. Those phases were picked from lists of known and predicted crystals by earlier calculations and learned potentials' estimates, so one may have been missed. Unmeasured cells that seem to be only the host with a little of the guest weren't counted."], "on HSE06": ["Our DFT code then relaxed the perfect cell and three of the defect's structures in HSE06, on the same lattice. The perfect cell's atoms hardly moved. The valence-band top and the gap of 2.29 eV are HSE06's by our DFT code for the crystal's own cell, whose atoms were relaxed likewise, but on a k-mesh and with its symmetry kept. That hardly changed the gap.", "At each structure's end our DFT code searched for a lower electronic state, with the net spin free. The atoms were held in that search, so it can miss a state that is lower only once they have moved. For the states that count it found none more than 0.03 eV lower.", "With r²SCAN, VASP also relaxed the states that are stable or nearly so in a larger supercell, of 96 atoms whose images lie 13.4 Å apart, and corrected them likewise. That changed their energies by −0.12 eV at +2, +0.03 eV at +1 and +0.05 eV at 0. HSE06 wasn't run in that cell, and its energies at those charges are given the same changes. Any other charge takes the change of the nearest one that was repeated.", "As the Fermi level rises through the gap, the defect's charge goes from +2 to 0. (+2/0) lies 0.63 eV above the valence-band top and 1.65 eV below the conduction-band bottom. It takes more than one electron at once (negative U), and there the charge +1 lies 0.36 eV higher. No negative state was found to be stable in the gap.", "Counting from the valence-band top, the study from r²SCAN's energies, in the same gap, has (+2/0) at 0.62 eV.", "At a charge of 0, it has 1 Al at 2.45 Å, 3 Ga at 2.59 Å and 6 P at 2.80 to 2.84 Å. At a charge of +2, it has 1 Ga at 2.50 Å, 2 P at 2.69 to 2.92 Å and 1 Al at 2.75 Å, and one P atom has moved 1.5 Å away from it, and two P have formed a bond of 2.24 Å.", "The defect's own relaxation in HSE06 gained 0.01 eV at +2, 0.01 eV at +1 and 0.01 eV at 0.", "The following capture's numbers are only for information, and aren't settled, since one of its two states isn't counted as stable. At a charge of +2 the defect can capture an electron from the conduction-band bottom, which frees 1.30 eV. The atoms then move, by 12.0 amu^½ Å in mass-weighted distance, and give 0.73 eV to phonons, so the emission peaks at 0.57 eV. Any error in HSE06's gap passes into these energies. So this capture's relaxation may include a step from one well to another, which one pair of parabolas doesn't describe, and no phonon energy, Huang–Rhys factor, barrier or width is given. This capture is at the level (+2/+1), 0.99 eV above the valence-band top and 1.30 eV below the conduction-band bottom. That isn't among the levels above, since the state at a charge of +1 misses being stable by 0.36 eV where it comes nearest. In that state, with one unpaired electron and 52% of the atoms' spin on one P, it has 1 Ga at 2.40 Å and 2 P at 2.53 to 2.87 Å, and one P atom has moved 1.3 Å away from it."], "on DD-RSH-CAM": ["Our DFT code then relaxed the perfect cell and three of the defect's structures in DD-RSH-CAM, on the same lattice. The perfect cell's atoms moved by up to 0.01 Å, which gained 0.01 eV, and the defect's structures were given the same moves beforehand. The valence-band top and the gap of 2.38 eV are DD-RSH-CAM's by our DFT code for the crystal's own cell, whose atoms were relaxed likewise, but on a k-mesh and with its symmetry kept. That widened the gap by 0.01 eV. DD-RSH-CAM's share of exact exchange falls from 100% at short range to 11% at long range, which is the inverse of the crystal's electronic permittivity, and is half way between at 0.4 Å.", "At each structure's end our DFT code searched for a lower electronic state, with the net spin free. The atoms were held in that search, so it can miss a state that is lower only once they have moved. For the states that count it found none more than 0.03 eV lower.", "With r²SCAN, VASP also relaxed the states that are stable or nearly so in a larger supercell, of 96 atoms whose images lie 13.4 Å apart, and corrected them likewise. That changed their energies by −0.12 eV at +2, +0.03 eV at +1 and +0.05 eV at 0. DD-RSH-CAM wasn't run in that cell, and its energies at those charges are given the same changes. Any other charge takes the change of the nearest one that was repeated.", "As the Fermi level rises through the gap, the defect's charge goes from +2 to 0. (+2/0) lies 0.69 eV above the valence-band top and 1.69 eV below the conduction-band bottom. It takes more than one electron at once (negative U), and there the charge +1 lies 0.38 eV higher. No negative state was found to be stable in the gap.", "Counting from the valence-band top, the study from r²SCAN's energies, in HSE06's gap of 2.3 eV, has (+2/0) at 0.62 eV. That puts (+2/0) 1.66 eV below HSE06's conduction-band bottom.", "At a charge of 0, it has 1 Al at 2.45 Å, 3 Ga at 2.58 Å and 6 P at 2.80 to 2.84 Å. At a charge of +2, it has 1 Ga at 2.50 Å, 2 P at 2.68 to 2.92 Å and 1 Al at 2.75 Å, and one P atom has moved 1.5 Å away from it, and two P have formed a bond of 2.24 Å.", "The defect's own relaxation in DD-RSH-CAM gained 0.02 eV at +2, 0.01 eV at +1 and 0.01 eV at 0.", "The following capture's numbers are only for information, and aren't settled, since one of its two states isn't counted as stable. At a charge of +2 the defect can capture an electron from the conduction-band bottom, which frees 1.31 eV. Its luminescence isn't settled, since a carrier has a wide orbital, which in so small a cell gains too much by exchange with itself, so these numbers are only for information. The atoms then move, by 12.1 amu^½ Å in mass-weighted distance, and give 0.71 eV to phonons, so the emission peaks at 0.59 eV. Any error in DD-RSH-CAM's gap passes into these energies. So this capture's relaxation may include a step from one well to another, which one pair of parabolas doesn't describe, and no phonon energy, Huang–Rhys factor, barrier or width is given. This capture is at the level (+2/+1), 1.07 eV above the valence-band top and 1.31 eV below the conduction-band bottom. That isn't among the levels above, since the state at a charge of +1 misses being stable by 0.38 eV where it comes nearest. In that state, with one unpaired electron and 52% of the atoms' spin on one P, it has 1 Ga at 2.40 Å and 2 P at 2.54 to 2.87 Å, and one P atom has moved 1.3 Å away from it."]}, "run_times": ["HSE06 single point, with a search for lower states, in our DFT code, 2 runs (48 to 49 atoms): 89 to 156 s each on 8 vCPUs (Intel Xeon).", "HSE06 relaxation, with a search for lower states, in our DFT code, 5 runs (48 to 49 atoms): 38 to 414 s each on 8 vCPUs (AMD EPYC, Intel Xeon).", "HSE06 band edges of the host in our DFT code, 2 runs (8 atoms): 6 to 7 s each on 16 vCPUs (AMD EPYC, Intel Xeon).", "HSE06 relaxation of the host's own cell in our DFT code (8 atoms): 9 s on 8 vCPUs (AMD EPYC).", "DD-RSH-CAM single point, with a search for lower states, in our DFT code, 2 runs (48 to 49 atoms): 272 to 293 s each on 8 vCPUs (AMD EPYC, Intel Xeon).", "DD-RSH-CAM relaxation, with a search for lower states, in our DFT code, 5 runs (48 to 49 atoms): 216 to 636 s each on 8 vCPUs (AMD EPYC, Intel Xeon).", "DD-RSH-CAM band edges of the host in our DFT code, 2 runs (8 atoms): 9 s each on 16 vCPUs (AMD EPYC).", "DD-RSH-CAM relaxation of the host's own cell in our DFT code (8 atoms): 35 s on 8 vCPUs (Intel Xeon).", "HSE06 single point of a reference in our DFT code (1 atoms): 5 s on 8 vCPUs (AMD EPYC).", "r²SCAN single point, with a search for lower states, in our DFT code, 3 runs (48 to 49 atoms): 23 to 35 s each on 8 vCPUs (AMD EPYC, Intel Xeon).", "r²SCAN single point of a reference in our DFT code (1 atoms): 5 s on 8 vCPUs (AMD EPYC)."]}